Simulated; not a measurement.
{"formula": "CsV3O6(SeO3)2", "space_group": "P6_3", "property": "surface energy and band edges", "of": {"face": "(1 0 -1 0)", "termination": "O, with half a plane of O at 0.29 Å, half a plane of O at 0.79 Å and CsVSe at 1.55 Å beneath it as cut"}, "method": {"name": "r²SCAN on a slab, with HSE06 for the band edges that are marked so", "program": "dft", "known_error": "In our tests on ten faces, ionisation energies were on average 0.4 eV off in HSE06 and 0.8 in r²SCAN, and up to 1.1 and 1.7 too low (MgO), and seven faces' affinities 0.3 and 0.4 eV off on average, and up to 0.9 and 1.2; the surface energy is untested."}, "notes": ["The band edges are the crystal's own, and leave out the face's states in the gap.", "The cut isn't flat, but goes round some atoms.", "The slab is bare and stoichiometric. A learned potential (PET-OMat) chose its cut and starting positions, from which r²SCAN relaxed it, with its middle held. A reconstruction may have been missed.", "The remaining notes are on the crystal's structure and ground state.", "In a chromate or an alkali metal's vanadate, the gap in r²SCAN can be too wide, as four were by 15 to 23% in our tests."], "caution": "Some of these results are doubtful; see the notes after them.", "structure": {"cell": {"a": 7.124, "c": 11.732}, "sites": [["Cs", "2b", "1/3", "2/3", -0.0063], ["V", "6c", 0.1225, 0.3331, 0.3115], ["Se", "2a", 0, 0, 0.0942], ["Se", "2b", "1/3", "2/3", 0.5323], ["O", "6c", 0.0819, 0.5377, 0.2856], ["O", "6c", 0.1164, 0.8663, 0.1572], ["O", "6c", 0.121, 0.8704, 0.8426], ["O", "6c", 0.1995, 0.7834, 0.471]], "relaxed_in": "r²SCAN", "starting_structure": "a measured one from the Crystallography Open Database", "slab": {"atoms": 108, "thickness_A": 18.5, "surface_cell": {"a": 7.12, "b": 11.73, "gamma": 90.0}}}, "values": {"surface_energy_J_per_m2": 0.43, "ionisation_energy_eV": 7.92, "electron_affinity_eV": 5.1, "ionisation_energy_hse06_eV": 8.75, "electron_affinity_hse06_eV": 4.73, "gap_at_face_eV": 1.3, "filled_surface_states_above_valence_top_eV": 0.57, "empty_surface_states_below_conduction_bottom_eV": 0.94, "tensile_surface_stress_averaged_over_directions_N_per_m": 0.3, "outer_atoms_move_out_from_slab_middle_A": {"O": 0.03}}, "ground_state": {"method": "r²SCAN", "program": "dft", "energy_above_hull_meV_per_atom": 0, "magnetic_order": "none"}, "notes_on_the_results": {"notes": ["Relaxing moves O atoms by up to 1.5 Å, so the values are of a face that has rearranged, and may no longer end as it was cut.", "The cut breaks 16.8 Cs–O (3.12 to 3.67 Å) and 7.2 V–O (1.98 to 2.14 Å) bonds per nm², besides 2.4 Cs–O (3.76 Å) contacts, for the two new faces together.", "Another cut of this face gives 0.45 J/m²."]}, "run_times": {"this_property": ["The learned potential PET-OMat, first guess at the structure, which DFT may not use (36 atoms): 11 s on 4 vCPUs (Intel Xeon).", "The learned potential PET-OMat, screening and relaxations of candidate slabs, 8 runs: from 9 s (at most 128 atoms) to 14 min (at most 200 atoms, 8 faces) on 16 vCPUs, summing to 37 min.", "r²SCAN single point, 17 runs: from 14 s (72 atoms, 4 k-points, cell with vacuum) to 16 min (144 atoms, 24 k-points, cell with vacuum) on 16 vCPUs, summing to 41 min.", "r²SCAN single point, 5 runs (36 atoms): from 38 s (3×3×3 k-mesh) to 85 s (36 k-points) on 4 vCPUs (Intel Xeon), summing to 4.9 min.", "r²SCAN single point, 3 runs (cell with vacuum): from 7.2 min to 20 min (both of those: 216 atoms, 24 k-points) on 32 vCPUs, summing to 44 min.", "r²SCAN relaxation in a fixed cell, 8 runs (cell with vacuum): from 80 s (108 atoms, 6 k-points, 8 steps) to 6.4 min (144 atoms, 12 k-points, 5 steps) on 16 vCPUs, summing to 26 min.", "r²SCAN single point with band energies, 2 runs (108 atoms, 6 k-points, bands at 14 k-points, cell with vacuum): 84 s to 2.2 min each on 16 vCPUs.", "r²SCAN single point with band energies, 2 runs (36 atoms, bands at 1 k-point): 38 s (18 k-points) and 43 s (32 k-points) on 4 vCPUs (Intel Xeon).", "HSE06 single point with band energies (36 atoms, 32 k-points, bands at 1 k-point): 45 s on 16 vCPUs (AMD EPYC).", "HSE06 single point, 2 runs (72 atoms, 4 k-points, cell with vacuum): 80 s to 2.2 min each on 16 vCPUs (AMD EPYC).", "Together these used 54 vCPU-hours.", "These runs were for 8 cuts of its faces together."]}}